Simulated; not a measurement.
{"formula": "C20H12F4N2", "space_group": "P2_1/c", "property": "Bader charges", "method": {"name": "r²SCAN+rVV10, with Bader's analysis of the density", "program": "our DFT code", "known_error": "In our tests on over 100 crystals, our DFT code's and VASP's mean charges of an element differed by 0.01 e in the median, and by about 0.3 e at most, in perchlorates, where our DFT code's match a calculation with all the electrons."}, "notes": ["Sites are numbered by element in the order of the structure's list, and are given only where an element's atoms differ by 0.05 e or more.", "A Bader charge is not an oxidation state: in a salt it's usually smaller, and in an alloy it also counts how the atoms share the space.", "Our own script averages the atoms' charges, and gives any maximum of the density on a bond between two like atoms of a non-metal or metalloid to those atoms.", "The remaining notes are on the crystal's structure and ground state.", "In a crystal of molecules, the gap in r²SCAN+rVV10 was typically 35 to 45% narrower than by G₀W₀ in our tests."], "structure": {"cell": {"a": 16.734, "b": 3.69, "c": 11.876, "beta": 95.68}, "sites": [["C", "4e", 0.0232, 0.0231, 0.3904], ["C", "4e", 0.0512, 0.6502, 0.0873], ["C", "4e", 0.0751, 0.63, 0.9774], ["C", "4e", 0.1538, 0.732, 0.4582], ["C", "4e", 0.2617, 0.6492, 0.3564], ["C", "4e", 0.2845, 0.0219, 0.7595], ["C", "4e", 0.323, 0.7548, 0.9403], ["C", "4e", 0.3645, 0.093, 0.7481], ["C", "4e", 0.4029, 0.6741, 0.4274], ["C", "4e", 0.4247, 0.5031, 0.3307], ["H", "4e", 0.0427, 0.0427, 0.3063], ["H", "4e", 0.0922, 0.7356, 0.6547], ["H", "4e", 0.1888, 0.6159, 0.5324], ["H", "4e", 0.307, 0.606, 0.0132], ["H", "4e", 0.4489, 0.7579, 0.4928], ["H", "4e", 0.4866, 0.0558, 0.8185], ["N", "4e", 0.1818, 0.7562, 0.8614], ["F", "4e", 0.2288, 0.1273, 0.6768], ["F", "4e", 0.3828, 0.238, 0.1533]], "relaxed_in": "r²SCAN+rVV10", "starting_structure": "a measured one from the Crystallography Open Database"}, "values": {"mean_charges_e": {"C": 0.22, "H": 0.08, "N": -1.27, "F": -0.69}, "charges_of_unlike_sites_e": {"C1": -0.02, "C2": -0.03, "C3": -0.01, "C4": 0.72, "C5": 0.48, "C6": 0.55, "C7": -0.01, "C8": 0.52, "C9": 0.0, "C10": 0.01}, "mean_basin_volumes_Å3": {"C": 9.7, "H": 6.3, "N": 16.5, "F": 15.4}}, "ground_state": {"method": "r²SCAN+rVV10", "program": "our DFT code", "energy_above_hull_meV_per_atom": 343, "magnetic_order": "none"}, "run_times": {"this_property": ["Our DFT code, r²SCAN+rVV10 single point with Bader charges (76 atoms, 60 k-points): 35 s on 16 vCPUs (AMD EPYC)."]}}